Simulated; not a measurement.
{"material": "amorphous Ti₃₈Zr₃₄Ta₂₈ oxide", "nominal_atomic_percent": {"O": 68.15, "Ta": 8.92, "Ti": 12.1, "Zr": 10.83}, "how_its_cells_were_made": "The learned potential PET-MAD-S 1.6 cooled 6 melts of about 100 atoms (starting temperature 4000 to 4400 K) at 89 to 97 K/ps, with its pressure corrected to DFT's, to 45% of their starting temperature, and then to 300 K in a few ps. VASP, in r²SCAN+rVV10 without spin, then relaxed each glass's atoms and volume at 0 K. Springs kept the hot anions from pairing. So fast a quench leaves more disorder than a real glass has, and the composition may really crystallise or unmix.", "cell": "Number 1 of 6. One cell's values scatter about the glass's.", "atoms_in_the_cell": {"O": 66, "Ta": 8, "Ti": 12, "Zr": 11}, "structure": {"method": "A learned potential's quench, last relaxed in r²SCAN+rVV10 by our DFT code.", "cubic_cell_side_angstrom": 10.384, "positions_angstrom": {"O": [[6.99, 10.33, 1.09], [4.99, 7.81, 10.05], [1.82, 8.04, 3.35], [0.23, 10.21, 7.48], [1.79, 3.85, 4.93], [4.04, 8.58, 2.08], [5.5, 5.06, 9.55], [2.44, 6.52, 1.05], [8.63, 1.46, 6.99], [7.23, 9.85, 6.35], [9.48, 5.34, 6.44], [4.74, 0.71, 0.49], [5.33, 10.13, 8.36], [0.82, 5.12, 8.73], [3.19, 6.61, 8.93], [2.29, 1.84, 6.87], [4.31, 1.27, 3.32], [5.42, 2.17, 6.65], [5.03, 3.24, 1.49], [4.2, 3.26, 4.66], [1.58, 10.15, 1.99], [9.58, 8.12, 4.13], [2.82, 4.64, 7.23], [2.99, 4.23, 10.37], [7.63, 2.78, 1.83], [8.6, 7.44, 0.21], [1.31, 9.47, 5.24], [7.62, 9.49, 9.28], [3.63, 6.48, 4.59], [9.36, 0.25, 4.66], [1.23, 6.34, 5.74], [0.09, 2.85, 7.69], [9.13, 2.0, 10.15], [2.91, 9.9, 8.01], [0.51, 5.57, 3.12], [5.03, 5.94, 1.83], [10.36, 8.3, 1.77], [2.87, 7.82, 6.86], [1.63, 1.25, 9.55], [10.07, 2.85, 2.26], [5.74, 8.62, 3.86], [5.27, 7.8, 7.4], [6.14, 5.81, 4.05], [5.3, 4.98, 6.41], [8.62, 5.33, 4.1], [7.81, 8.33, 2.41], [7.48, 3.91, 7.28], [6.78, 0.57, 3.8], [10.16, 9.97, 10.22], [2.64, 4.21, 2.68], [4.37, 0.26, 5.59], [9.67, 2.98, 4.91], [0.45, 7.62, 8.43], [6.84, 3.07, 4.28], [7.83, 6.87, 8.09], [8.62, 4.35, 9.46], [7.84, 5.22, 1.57], [9.42, 0.28, 2.22], [1.32, 1.34, 4.11], [3.99, 2.45, 8.82], [7.42, 7.49, 5.8], [2.38, 8.82, 10.08], [2.49, 2.0, 1.64], [6.72, 2.15, 9.11], [10.14, 5.57, 0.8], [0.74, 3.41, 0.19]], "Ta": [[0.38, 9.56, 3.49], [6.95, 8.52, 7.61], [3.92, 0.94, 7.24], [1.73, 6.44, 7.71], [1.54, 4.9, 1.32], [0.02, 4.79, 4.88], [2.67, 2.51, 3.57], [8.63, 9.22, 0.79]], "Ti": [[1.14, 9.88, 8.93], [3.96, 8.36, 8.58], [8.64, 2.61, 8.29], [6.31, 0.51, 9.74], [5.54, 1.75, 4.83], [8.99, 3.68, 0.77], [2.15, 7.85, 5.14], [4.96, 7.03, 3.37], [3.88, 2.45, 0.48], [4.38, 6.12, 0.04], [2.28, 8.47, 1.45], [3.64, 4.83, 5.58]], "Zr": [[7.75, 9.06, 4.54], [5.66, 3.73, 8.07], [0.49, 1.37, 0.91], [5.34, 10.15, 2.37], [8.57, 1.95, 3.47], [9.17, 6.66, 2.39], [0.18, 1.32, 6.17], [1.82, 3.24, 8.64], [9.36, 6.2, 9.18], [6.39, 4.33, 2.54], [7.47, 5.47, 5.85]]}}, "density": {"method": "The volume that VASP's r²SCAN+rVV10 gave after the learned potential's quench.", "known_error": "It was 4% from the measured density (root mean square) in 45 oxide glasses and dense films.", "g_per_cm3": 6.05}, "thermal_conductivity": {"method": "Calculated by the harmonic theory of Allen and Feldman, in r²SCAN+rVV10 without spin, by our plane-wave PAW DFT code. That relaxed the cell's atoms again at its volume, to 0.003 eV/Å, and found its force constants by perturbation theory, at 500 eV and Γ. They were interpolated to 4×4×4 wavevectors, with the long-ranged forces of the Born charges. A mode's diffusivity sums its couplings to the others by the heat flux, and we gave that sum's delta function a Gaussian's standard deviation of 1.2 meV, which is four spacings of the lower half of the modes. The modes have Bose–Einstein statistics, and the structure is frozen at every temperature. Anharmonicity, the long free paths of sound waves, any electrons' heat and a film's interfaces are left out.", "known_error": "It usually reads low, and it failed its check on films. For about 55 bulk oxide glasses at room temperature, it gave a median 0.8 of the measured value, and 0.65 to 1.1 for eight in ten. About a quarter of those were measured as diffusivities, which we multiplied by our own heat capacities. For 19 oxide and nitride films the median was 0.8 too, but that range was 0.5 to 1.6, and it predicted the changes between one laboratory's films no better than assuming none. In–Zn and In–Ga–Zn oxides read 0.45 to 0.75, and no oxide of Hf or Zr could be checked. Other temperatures are nearly unchecked, and the cold values can be much lower still, as Si₃N₄'s was at 100 K.", "at_300_k_w_per_m_k": 0.97, "along_x_y_and_z_at_300_k_w_per_m_k": [0.945, 0.956, 1.01], "by_temperature_w_per_m_k": {"100 K": 0.432, "150 K": 0.631, "200 K": 0.781, "250 K": 0.89, "300 K": 0.97, "400 K": 1.07, "500 K": 1.13, "600 K": 1.16}}, "dielectric_response": {"method": "Perturbation theory in r²SCAN+rVV10 by our DFT code, on a shifted 2×2×2 mesh, with the ions' part from the harmonic modes at Γ. One soft mode can dominate that part in a cell.", "known_error": "These weren't themselves checked against measurements. In 356 oxide cells both constants were a median 2% above those of a method in VASP, whose static constant erred by about 25% against measured oxides. That one was 1.6 to 1.8 times too high for five of nine films with much La or Zr, and only 0.4 to 0.6 of the four highest measured constants, those of Nb₂O₅, SrTa₂O₆, LaLuO₃ and a bismuth borate.", "electronic_dielectric_constant": 5.19, "static_dielectric_constant": 25.2, "mean_born_charges_e": {"O": -2.56, "Ta": 5.97, "Ti": 5.12, "Zr": 5.46}}, "run_times": ["r²SCAN+rVV10 relaxation, perturbation theory with a field and Allen–Feldman sums in our DFT code (97 atoms): 510 s on 16 vCPUs (AMD EPYC)."]}